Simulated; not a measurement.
{"formula": "Mg2Ga", "space_group": "P-62c", "property": "pair of antisites", "of": {"defect": "Ga and Mg on each other's sites", "charge": 0}, "method": {"name": "r²SCAN supercell, relaxed in a fixed cell", "program": "dft", "known_error": "It wasn't checked against measurement; in our tests larger cells changed it by up to 0.52 eV, and may change it by more where the two atoms aren't neighbours or leave their sites."}, "notes": ["Two nearby atoms of unlike elements, from among Ga and Mg, were exchanged in a supercell of 54 atoms that repeats every 10.3 Å, and all atoms were relaxed in the fixed cell.", "An element's sites are numbered in the order in which the structure lists them."], "structure": {"cell": {"a": 7.718, "c": 6.869}, "sites": [["Mg", "6g", 0.2777, 0, 0], ["Mg", "6h", 0.0219, 0.6269, 0.25], ["Ga", "2b", 0, 0, 0.25], ["Ga", "4f", "1/3", "2/3", 0.5347]], "relaxed_in": "r²SCAN", "starting_structure": "a measured one from the Crystallography Open Database"}, "values": {"energy_to_exchange_two_nearby_atoms_eV": 0.78}, "ground_state": {"method": "r²SCAN", "program": "dft", "energy_above_hull_meV_per_atom": 0, "magnetic_order": "none"}, "notes_on_the_results": {"notes": ["The cheapest pair is Ga2–Mg1 (2.82 Å), whose exchange takes 0.78 eV.", "The mean distance to the atoms that were nearest to each site goes from 2.92 to 2.99 Å with Mg on Ga2's site (2 Ga and 8 Mg, which end at 2.77 to 3.13 Å) and from 2.88 to 2.82 Å with Ga on Mg1's site (3 Mg and 3 Ga, which end at 2.67 to 3.10 Å). The only distance that shortens by 0.4 Å or more, to under 3.6 Å, is Ga–Ga, from 3.43 to 2.99 Å.", "A learned potential (PET-OMat) gave DFT its first guesses, and found no other low minimum by pushing the atoms around this pair, leaving aside any in which it goes back. Also relaxed: Ga1–Mg1 (2.75 Å), 0.24 eV higher; Ga2–Mg2 (2.94 Å), 0.47 eV higher; Ga2–Mg2 (2.99 Å), 0.48 eV higher; Ga1–Mg2 (2.97 Å), 0.75 eV higher. That comparison is only on the relaxation's coarser k-points."]}, "run_times": {"this_property": ["The learned potential PET-OMat, relaxations of a supercell with an antisite pair (54 atoms, 5 defect positions): 35 s on 16 vCPUs (AMD EPYC).", "r²SCAN relaxation in a fixed cell, 6 runs (54 atoms, 3×3×3 k-mesh): from 64 s (4 steps) to 1.9 min (5 steps) on 16 vCPUs (AMD EPYC), summing to 8.8 min.", "r²SCAN single point, 2 runs: 73 s (18 atoms, 525 k-points) and 3.6 min (54 atoms, 175 k-points) on 16 vCPUs (AMD EPYC).", "r²SCAN single point (18 atoms, 81 k-points): 21 s on 4 vCPUs (AMD EPYC).", "Together these used 3.8 vCPU-hours.", "Its runs, timed or not, include those on the perfect crystal."]}}